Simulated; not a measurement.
{"formula": "RuCuP", "space_group": "Pmn2_1", "property": "optical response and colour of a metal", "method": {"name": "r²SCAN", "program": "dft", "known_error": "In our tests on 21 metals, its reflectance near 633 nm missed the measured one by 4 percentage points in the median, but by 19 to 28 in copper, TiN and AuAl₂, and in an earlier test by 38 in VN."}, "notes": ["The spectrum is that of independent particles, without local fields or spin–orbit coupling. The free electrons' damping isn't calculated, but taken as 0.1 eV. The transitions between bands are smeared by 0.1 eV, and their lifetimes, which would smooth peaks and dips, are left out.", "A reflectance is a flat surface's at normal incidence, and the colour is that of its mirror reflection in daylight. They and ε are means over polarisations. The film is free-standing and has that mean ε, and the sunlight is AM1.5G. The sphere is far smaller than the wavelength, and a value for a range is a mean over photon energy.", "r²SCAN puts the filled d bands of Cu too high, so any transitions from them begin too low, in a true metal by some tenths of an eV.", "The lowest plasmon is taken as the first energy at which ε₁ rises through zero with an ε₂ under 2, or under 5 if that zero is sharp. The strongest peak of energy loss can lie far higher. Over 8 eV ε₁ often grazes zero, so the plasmon can be many eV wide, and another zero could have counted. Its energy hasn't been tested against measurement."], "structure": {"cell": {"a": 3.689, "b": 5.347, "c": 4.248}, "sites": [["Ru", "2a", 0, 0.0402, 0], ["Cu", "2a", 0, 0.5932, 0.266], ["P", "2a", 0, 0.2203, 0.4908]], "relaxed_in": "r²SCAN", "starting_structure": "a calculated one from the Alexandria database"}, "values": {"unscreened_plasma_energy_of_free_electrons_eV": 3.96, "least_unscreened_plasma_energy_over_polarisations_eV": 3.65, "polarisation_of_plasmon_and_onset": "along c", "lowest_plasmon_eV": 21.55, "interband_onset_eV": null, "reflectance_percent": {"450 nm": 45, "550 nm": 51, "633 nm": 51, "650 nm": 51}, "permittivity_at_633_nm": {"ε1": 2.0, "ε2": 19}, "interband_ε2": {"0.5 eV": 51, "0.75 eV": 53, "1 eV": 38, "1.25 eV": 22, "1.5 eV": 19, "2 eV": 19, "3 eV": 13, "5 eV": 7.7}, "colour_CIELAB": {"L*": 77, "a*": -2, "b*": 6, "C*": 6}, "sunlight_absorbed_by_an_opaque_piece_percent": 44, "daylight_through_a_10_nm_film_percent": 26, "width_of_hyperbolic_range_eV": 0.0, "absorption_of_a_small_sphere_in_water_um2_per_um3": {"400 to 700 nm": 16, "700 to 1350 nm": 6.1}, "mean_interband_ε2_from_800_to_2500_nm": 36}, "ground_state": {"method": "r²SCAN", "program": "dft", "energy_above_hull_meV_per_atom": 44, "magnetic_order": "none"}, "notes_on_the_results": {"notes": ["The free electrons' plasma energy is 3.96 eV (3.7 along a, 3.6 along b and 4.4 along c). The plasmon is given for light polarised along c, where the crystal conducts best. That polarisation's ε₁ first rises through zero at 1.59 eV, but with an ε₂ of 19 that is too damped to count as a plasmon. The lowest zero that is sharp, or has little loss, is the plasmon at 21.55 eV.", "Up to 8 eV, the mean ε₂ of the transitions between bands has a local peak of 53 at 0.7 eV. For light polarised along c, the ε₂ of the transitions between bands is already over 1 at 0.3 eV, the lowest energy that is looked at, so no onset is given. A clear window, in which it stays under 1 just above the plasmon, is looked for only where the plasmon lies under 5 eV.", "At 633 nm, by axis, ε is 4.9 + 22i along a, −1.1 + 15i along b and 2.2 + 19i along c.", "The absorption of a small sphere of it in water has no strong, clear peak between 0.5 and 5 eV, but rises to 50 μm² per μm³ by 5 eV. The sphere's plasmon needs ε₁ near −3.5 and a small ε₂.", "From 2.86 eV to 4.77 eV, ε₁ is negative for one polarisation and positive for another, and that is the widest of several such stretches. But to count as hyperbolic it has to be larger in size than ε₂ in both, and no such range is 0.05 eV wide. Within that stretch it comes nearest at 4.20 eV, where ε is −1.2 + 7.8i along a, 2.6 + 5.5i along b and −2.7 + 9.1i along c."]}, "run_times": {"this_property": ["r²SCAN single point with independent-particle optics (6 atoms, 700 k-points, 350-point k-mesh for the optics, 79 bands, k·p interpolation between the k-points): 72 s on 4 vCPUs (Intel Xeon)."]}}